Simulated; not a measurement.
{"step": "Al(N(CH3)2)2* + TiBr4* → Al(N(CH3)2)2Br* + TiBr3*", "face": "Al₃Ti(110)", "about": "Part of a network of reactions for the thermal atomic layer deposition of Al3Ti on itself. The slab was cut from the crystal at rev-vdW-DF2's lattice (a = 3.833, c = 8.610 Å), and is 8.1 Å thick, with its lowest 57% of atoms held and Al outermost. In rev-vdW-DF2 it had the lowest surface energy of 23 endings of 9 low-index faces that aren't polar, each in its smallest cell, at chemical potentials midway between those of the film's equilibria with its two neighbouring solids. In rev-vdW-DF2's tests of this slab with Cl, CO and an adatom, a finer k-mesh than the energies' moved an energy of adsorption by up to 0.03 eV (1.9%), a wider cell (where the site was the same) by 0.007 eV (0.5%), and more held layers by 0.07 eV (4.5%), where the percentages are of those energies' mean size.", "method": "Plane-wave PAW DFT in our DFT code. rev-vdW-DF2 made the structures and vibrations, from starts that learned potentials proposed, and r²SCAN+rVV10, optB88-vdW and RPBE are single points on those structures. optB88-vdW is close kin to rev-vdW-DF2, so their agreement shows little, and RPBE has no dispersion, so it binds large fragments too weakly. A star marks what is adsorbed. Each fragment is alone in its cell on a clean face, where a film that grows is crowded and rough. Energies are electronic, with no zero-point energy unless they say so. The slab is Al88Ti24, with its lowest 64 atoms held, in a cell of 1.87 nm² by 25 Å, with a dipole correction. Its k-mesh is 2×2 shifted for structures and 2×2 shifted for energies, which are extrapolated from a Gaussian smearing of 0.2 eV. Each energy had a search for lower electronic states. rev-vdW-DF2's also tested for a magnet, and the other methods have spin only where it found one. Wavenumbers are with the slab held still, so by the reduced mass the stretch of a bond to one of its atoms is too low, by up to about half where that atom is much the lighter. Reactants and products are each at their lowest found, and apart, from runs that aren't among those timed here. For a metal complex that any cycle doses, a whole silane, H2, O2, O3 and N2O, that is only among the forms in which it lands from the gas. Atoms count as bonded within 1.22 times the sum of their covalent radii plus 0.1 Å, and hollows of different stacking aren't told apart.", "search": "The learned potential PET-MAD began 18 scans and 40 guesses with the bonds half made, and refined the lowest, which it also tried at 24 other places. Another learned potential climbed from 32 copies of the lowest tops. DFT tried 2 of the lowest paths, and a lower one may exist. Moves between sites and conformers are taken to be faster than the step. One calculator jumped between all these structures, which is the likely cause of any warning on its trajectory's energy.", "known_errors": ["Against 15 barriers of small molecules on Ru, Rh, Ir and NiAl, derived from measurements (three are those of functionals that match molecular beams, one of them RPBE), the mean absolute error was 0.41 eV (46% of the mean size) in rev-vdW-DF2, 0.50 (55%) in r²SCAN+rVV10, 0.35 (39%) in optB88-vdW and 0.16 (18%) in RPBE. On average rev-vdW-DF2 put the 7 from the gas 0.56 eV (77%) too low, the 5 splittings on the surface 0.29 eV (31%) too low and the 3 recombinations 0.28 eV (22%) too high. In rev-vdW-DF2, 29 differences between them of over 0.2 eV (0.87 on average) were 58% off, and 86% had the right sign. So rev-vdW-DF2 missed our pass mark (0.2 eV and 25%, with differences under 50% off and 85% right in sign). RPBE met it. Trends between faces are barely tested. No measured case had a halogen, a precursor or a large ligand, or was on Mo or a silicide.", "In all 26 whole reactions that were checked against tabulated enthalpies (of metal halides, carbonyls and RuO₄), all four methods put the way from the gaseous precursor to the film too far uphill, by a mean 1.6 to 1.9 eV a molecule (47% to 57% of the mean size). Their spread doesn't show this error, and how it's shared among the steps is unknown.", "A random 162 steps were searched again on PET-MAD alone, about three times as hard and from another seed. In rev-vdW-DF2 its top was over 0.1 eV lower (about 14% of a typical barrier) in 24, and that much higher in 11. Only 10 of the lower ones were converged saddles that lead to the products, and those were at most 0.5 eV lower.", "As a test of the program alone, VASP made r²SCAN+rVV10 single points on the same structures for 1099 steps of smaller fragments without spin. Its barriers differed from our DFT code's by a mean 0.004 eV (0.6% of their mean size), and by at most 0.03."], "outcome": "The top is a saddle that was converged on DFT's forces, with a negative curvature along its mode. DFT relaxations from its two sides gave the structures before and after it. Those could stop at 0.05 eV/Å, so either may be a shelf and no true minimum.", "top_above_the_reactants_eV": {"rev-vdW-DF2": 0.41, "r²SCAN+rVV10": 0.45, "optB88-vdW": 0.38, "RPBE": 0.65, "range": "0.27 eV, 57% of their mean size (0.07 eV without RPBE)"}, "reaction_energy_eV": {"rev-vdW-DF2": -0.06, "r²SCAN+rVV10": -0.16, "optB88-vdW": -0.1, "RPBE": -0.03, "range": "0.13 eV, of values near zero (0.10 eV without RPBE)", "signs": "too near zero to tell"}, "rates": {"about": "By transition-state theory, at kT/h over the highest in free energy of the top and the two sides, with no tunnelling, diffusion or count of equivalent paths. Where two fragments meet, a constant is per site, and is to be multiplied by both coverages. The adsorbate's atoms vibrate harmonically on a rigid slab, with imaginary modes and those under 50 cm⁻¹ raised to that, which understates the entropy of what is loosely bound.", "°C": [200, 300, 400], "forward": {"rev-vdW-DF2_zero_point_change_to_the_top_eV": 0.01, "rev-vdW-DF2_prefactor_over_the_top_at_300_°C_per_s": "2.2e+12", "log10_rate_constant_per_s": {"rev-vdW-DF2": [7.8, 8.6, 9.2], "r²SCAN+rVV10": [7.4, 8.3, 8.9], "optB88-vdW": [8.3, 9.0, 9.5], "RPBE": [5.4, 6.6, 7.4], "range": [2.9, 2.4, 2.1], "range_without_RPBE": [0.9, 0.7, 0.6]}}, "backward": {"rev-vdW-DF2_zero_point_change_to_the_top_eV": -0.02, "rev-vdW-DF2_prefactor_over_the_top_at_300_°C_per_s": "1.7e+12", "log10_rate_constant_per_s": {"rev-vdW-DF2": [7.4, 8.2, 8.9], "r²SCAN+rVV10": [5.9, 7.0, 7.8], "optB88-vdW": [7.3, 8.2, 8.8], "RPBE": [5.2, 6.4, 7.3], "range": [2.2, 1.8, 1.6], "range_without_RPBE": [1.5, 1.2, 1.1]}}}, "in_rev-vdW-DF2": {"apart": {"Al(N(CH3)2)2*": "Al to 4 Al and 1 Ti; N to 1 Al (×2)", "TiBr4*": "Ti to 4 Al and 1 Ti; Br to 1 Al (×4)", "Al(N(CH3)2)2Br*": "Al to 4 Al and 1 Ti; N to 1 Al (×2)", "TiBr3*": "Ti to 4 Al and 1 Ti; Br to 1 Al (×3)"}, "along_the_path": {"before": {"eV_against_the_top_on_the_structures_mesh": -0.37, "parting_Ti20–Br24_Å": 2.62, "forming_Al1–Br24_Å": 4.86, "bonded": "Al to 3 Al and 1 Ti; N to 1 Al (×2); Ti to 4 Al and 1 Ti; Br to 1 Al (×4)"}, "top": {"eV_against_the_top_on_the_structures_mesh": 0.0, "parting_Ti20–Br24_Å": 2.73, "forming_Al1–Br24_Å": 3.07, "bonded": "Al to 4 Al and 1 Ti; N to 1 Al (×2); Ti to 4 Al and 1 Ti; Br to 1 Al (×3)"}, "after": {"eV_against_the_top_on_the_structures_mesh": -0.3, "parting_Ti20–Br24_Å": 4.59, "forming_Al1–Br24_Å": 2.35, "bonded": "Al to 3 Al and 1 Ti; N to 1 Al (×2); Ti to 4 Al and 1 Ti; Br to 1 Al (×3)"}}, "at_the_top": {"bonds_to_the_slab_Å": {"Al1–Ti(s)": [2.66], "Al1–Al(s)": [2.74, 2.79, 3.0, 3.14], "N6–Al(s)": [2.06], "N15–Al(s)": [2.09], "Ti20–Ti(s)": [2.85], "Ti20–Al(s)": [2.87, 2.94, 3.13, 3.24], "Br21–Al(s)": [2.62], "Br22–Al(s)": [2.49], "Br23–Al(s)": [2.62]}, "own_bonds_Å": {"Al1–N6": 1.99, "C2–N6": 1.48, "N6–C7": 1.48, "Al1–N15": 1.99, "C11–N15": 1.48, "N15–C16": 1.48, "Ti20–Br21": 2.62, "Ti20–Br22": 2.68, "Ti20–Br23": 2.6, "Ti20–Br24": 2.73}, "bader_charge_e": -2.18, "bader_charges_e": {"Al1": 1.2, "C2": 0.29, "N6": -1.5, "C7": 0.29, "C11": 0.3, "N15": -1.49, "C16": 0.28, "Ti20": 1.18, "Br21": -0.7, "Br22": -0.72, "Br23": -0.7, "Br24": -0.68}, "work_function_eV": {"clean": 4.31, "with_it": 4.08}, "d_band_centre_of_the_bonded_atoms_when_clean_eV": 1.23, "moment_of_the_cell_μB": 0.45, "largest_move_of_a_slab_atom_Å": 0.2, "wavenumbers_cm-1": "39i 32 43 50 70 73 82 87 94 99 103 112 116 117 128 141 159 163 187 192 200 213 225 230 238 251 255 269 283 349 353 360 404 438 494 503 871 880 1009 1014 1070 1074 1079 1087 1130 1134 1191 1200 1381 1386 1402 1410 1411 1416 1425 1432 1439 1448 1456 1458 2888 2899 2901 2907 2949 2953 2960 2963 2965 2985 3002 3016", "structure_Å": "Al1 0.00 0.00 1.36; C2 -1.58 -2.09 2.84; H3 -1.75 -3.18 2.89; H4 -1.55 -1.68 3.86; H5 -2.45 -1.65 2.32; N6 -0.32 -1.81 2.12; C7 0.77 -2.49 2.87; H8 0.86 -2.07 3.88; H9 1.73 -2.38 2.34; H10 0.55 -3.57 2.95; C11 2.59 0.20 3.01; H12 2.94 -0.73 2.54; H13 2.16 -0.04 4.00; H14 3.47 0.85 3.16; N15 1.60 0.88 2.15; C16 1.28 2.17 2.81; H17 0.92 2.01 3.84; H18 2.17 2.83 2.83; H19 0.47 2.71 2.28; Ti20 -3.99 3.36 1.62; Br21 -6.10 2.10 2.53; Br22 -1.82 4.65 2.51; Br23 -5.12 5.53 2.48; Br24 -2.51 1.27 2.58; Ti(s) -0.18 0.23 -1.29; Al(s) 2.29 1.09 0.19; Al(s) -2.55 -0.60 -0.11; Al(s) 0.14 2.73 -0.18; Al(s) -0.44 -2.42 0.15; Ti(s) -4.37 3.58 -1.20; Al(s) -1.88 4.48 0.03; Al(s) -6.79 2.78 0.10; Al(s) -4.66 1.02 -0.04; Al(s) -4.19 6.10 0.10"}}, "notes": ["Whatever has over nine atoms other than H is in a wider cell than the rest. Each energy is taken against its own cell's clean slab."], "doubts": ["Some of these results are doubtful; see the notes after them."], "notes_on_the_results": {"doubts": ["TiBr4* has a moment in r²SCAN+rVV10 that differs from rev-vdW-DF2's by over 2 μB, so that energy may include the slab's own magnetism.", "TiBr4* had the program's warning on its electronic state: unconfirmed state.", "TiBr3* has a moment in r²SCAN+rVV10 that differs from rev-vdW-DF2's by over 2 μB, so that energy may include the slab's own magnetism.", "TiBr3* had the program's warning on its electronic state: unconfirmed state.", "The top has a moment in r²SCAN+rVV10 that differs from rev-vdW-DF2's by over 2 μB, so that energy may include the slab's own magnetism."]}, "run_times": ["a search for a fragment's poses with the learned potential PET-MAD (131 atoms): 1,146 s on 16 vCPUs (Intel Xeon).", "a search for a step's saddles with the learned potential PET-MAD (136 atoms): 1,297 s on 16 vCPUs (Intel Xeon).", "rev-vdW-DF2 search for a saddle and its ends in our DFT code, with the learned potential PET-MAD choosing the steps (136 atoms): 1,386 s on 16 vCPUs (AMD EPYC).", "rev-vdW-DF2 relaxation of a slab in our DFT code (112 atoms): 39 s on 16 vCPUs (AMD EPYC).", "rev-vdW-DF2 single point on a slab in our DFT code, with a search for lower electronic states, 3 runs (112 to 136 atoms): 31 to 412 s each on 16 vCPUs (AMD EPYC, Intel Xeon).", "r²SCAN+rVV10 single point on a slab in our DFT code, with a search for lower electronic states, 2 runs (112 to 136 atoms): 267 to 1,364 s each on 16 vCPUs (Intel Xeon).", "optB88-vdW single point on a slab in our DFT code, with a search for lower electronic states, 2 runs (112 to 136 atoms): 34 to 244 s each on 16 vCPUs (AMD EPYC).", "RPBE single point on a slab in our DFT code, with a search for lower electronic states, 2 runs (112 to 136 atoms): 22 to 166 s each on 16 vCPUs (AMD EPYC, Intel Xeon).", "searches for saddles and their ends with a learned potential, and not DFT (136 atoms): 35 s on one shared H100.", "rev-vdW-DF2 force constants of an adsorbate by finite differences in our DFT code, 4 runs (136 atoms): 1,865 to 3,528 s each on 16 vCPUs (Intel Xeon)."]}